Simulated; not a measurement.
{"formula": "ScNb3Mn8", "space_group": "Cm", "property": "orbital make-up of the electronic states", "method": {"name": "r²SCAN, with Löwdin's projections of the states", "program": "our DFT code", "known_error": "In our tests on 61 crystals, our DFT code and VASP agreed within 0.05 eV on a centre and 1 point on a share nine times in ten, but another choice of orbitals often changes a share by 10 to 60% of itself, and typically moves a centre by 0.1 eV, or by 0.3 for an early metal's d and 0.7 for a metal's p."}, "notes": ["Our DFT code projects the states on free atoms' orbitals, made orthogonal by Löwdin's method, and our own script averages over energy, so counts and shares are approximate.", "A shell's centre is the mean energy of the middle 80% of its filled states, over all its element's atoms, and its marks are the means around their 10% and 90% points. Its count includes its share of the bonds, so a formally empty shell has one too.", "Energies are from the Fermi level, and states are counted down to −12 eV, or −17 for Sc 3d and Nb 4d. A shell may have gaps between its marks, so its centre is a mean and needn't be a level. Weight in a distant band can pull a mark far out, and the centre too.", "Densities of states are of both spins, and are converged to about 5%, except beside narrow peaks and in dips. Those at the Fermi level are averaged over about 0.1 eV, so beside a steep edge they take in its tail.", "The rest of the states lies in shells that aren't named, such as most elements' outer s, or in no orbital, as between the atoms. Most metals' empty p shells aren't projected on, so their neighbours' counts and shares take in part of that weight.", "The d shell of Sc is wide enough to take in part of the neighbours' states, so its weight in the filled states and at the Fermi level can be too high.", "The remaining notes are on the crystal's structure and ground state.", "A non-collinear magnetic order, of which none was calculated, may be lower.", "r²SCAN can give a metal moments that are too large, or that the real one lacks, and can choose the wrong order.", "r²SCAN's large moments on Mn made several metals' volumes over 5% too large in our tests."], "caution": "The crystal's structure or ground state is in some doubt; see the notes after the results.", "values": {"filled_shells": {"Sc 3d": {"electrons_per_atom": 1.9, "centre_eV": -1.73, "lower_mark_eV": -4.1, "upper_mark_eV": -0.3}, "Nb 4d": {"electrons_per_atom": 4.4, "centre_eV": -1.88, "lower_mark_eV": -4.2, "upper_mark_eV": -0.5}, "Mn 3d": {"electrons_per_atom": 5.7, "centre_eV": -2.85, "lower_mark_eV": -4.1, "upper_mark_eV": -0.9}}, "states_at_the_fermi_level_per_eV_per_atom": 0.7, "mean_states_per_eV_per_atom_in_ranges_from_the_fermi_level": {"−1.5 to 0 eV": 1.07, "−0.3 to 0 eV": 0.65, "0 to 0.3 eV": 0.65, "0 to 1.5 eV": 1.09}, "shares_at_the_fermi_level_percent": {"Mn 3d": 45, "Nb 4d": 31, "Sc 3d": 6, "the rest": 18}, "states_at_the_fermi_level_per_eV_per_atom_of_its_element": {"Sc 3d": 0.47, "Nb 4d": 0.87, "Mn 3d": 0.47}}, "structure": {"cell": {"a": 8.691, "b": 5.146, "c": 8.105, "beta": 90.3}, "sites": [["Sc", "2a", 0, 0, 0], ["Nb", "2a", 0.0129, 0, 0.3701], ["Nb", "2a", 0.3193, 0, 0.8546], ["Nb", "2a", 0.3268, 0, 0.5047], ["Mn", "2a", 0.4895, 0, 0.1943], ["Mn", "2a", 0.6578, 0, 0.9335], ["Mn", "2a", 0.6698, 0, 0.4344], ["Mn", "2a", 0.8358, 0, 0.6851], ["Mn", "4b", 0.0756, 0.2474, 0.6797], ["Mn", "4b", 0.2523, 0.2467, 0.1826]], "relaxed_in": "r²SCAN", "starting_structure": "a calculated one from the Alexandria database"}, "ground_state": {"method": "r²SCAN", "program": "our DFT code", "energy_above_hull_meV_per_atom": 7, "magnetic_order": "antiferromagnetic"}, "notes_on_the_results": {"notes": ["Within 1.5 eV of the Fermi level the density of states, per eV and atom and averaged over about 0.1 eV, is highest (1.49) at −1.15 eV. It stays above half of that from −2.18 to −0.23 eV, which reaches beyond those 1.5 eV. Within 1.5 eV of the Fermi level it is lowest (0.58) at −0.15 eV.", "The remaining notes are on the crystal's structure and ground state.", "The crystal's relaxation began in space group P3m1 with 12 atoms in the primitive cell, and didn't keep that symmetry.", "Against the structure on which the magnetic orders were first compared, the lowest one's relaxation strains the crystal by up to 2.3% and shifts atoms by up to 0.16 Å."]}, "run_times": {"this_property": ["Our DFT code, r²SCAN single point with density of states (24 atoms, 140 k-points, 832-point k-mesh for the density of states, spin-polarised): 10 min on 16 vCPUs (AMD EPYC)."]}}